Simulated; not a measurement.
{"formula": "MgCdSi2P4", "space_group": "I-4", "property": "Seebeck coefficient against doping and temperature", "of": {"carriers": "electrons"}, "method": {"name": "Boltzmann equation at a constant relaxation time, on r²SCAN's bands with spin–orbit coupling", "program": "The DFT code and BoltzTraP2 26.3.1"}, "notes": ["BoltzTraP2 interpolated the bands from 316 k-points that symmetry leaves distinct, and misses further points near the edges by about 2 meV.", "Each mass is that of one parabolic band with as many electrons and the same conductivity or Seebeck coefficient.", "The values without an axis are for grains of all orientations side by side.", "While one sign of carrier conducts, the coefficient depends on how the relaxation time changes with energy, and not on its length. The second set of values has scattering in proportion to the density of states, which in doped crystals missed measurements by more, nearly always falling short, and sometimes had the wrong sign.", "Doping only moves the Fermi level in the static crystal's bands, which is crude at 10²¹ per cm³. Phonon drag and polarons are left out, and whether the crystal can be so doped or so heated isn't calculated.", "The remaining notes are on the crystal's structure and ground state.", "The gap in r²SCAN is typically 20 to 30% too narrow, by our tests."], "caution": "Some of these results are doubtful; see the notes after them.", "values": {"net_doping_per_cm3": [1e+18, 1e+19, 1e+20, 1e+21], "seebeck_coefficient_microvolt_per_K": {"300 K": [-378, -190, -63, -32], "600 K": [-480, -286, -138, -64], "900 K": [-562, -367, -201, -93]}, "seebeck_coefficient_with_scattering_by_density_of_states_microvolt_per_K": {"300 K": [-330, -149, -25, -17], "600 K": [-416, -222, -56, -21], "900 K": [-468, -272, -95, -24]}, "seebeck_coefficient_by_axis_microvolt_per_K": {"a": {"300 K": [-376, -187, -60, -28], "600 K": [-473, -280, -129, -60], "900 K": [-551, -356, -189, -90]}, "c": {"300 K": [-387, -198, -71, -39], "600 K": [-498, -305, -159, -71], "900 K": [-591, -397, -229, -97]}}, "conductivity_over_relaxation_time_1e18_per_ohm_m_s": {"300 K": [0.071, 0.7, 6.6, 55], "600 K": [0.068, 0.68, 6.5, 54], "900 K": [0.066, 0.65, 6.3, 52]}, "conductivity_over_relaxation_time_by_axis_1e18_per_ohm_m_s": {"a": {"300 K": [0.082, 0.81, 7.3, 49], "600 K": [0.077, 0.76, 7.0, 49], "900 K": [0.071, 0.7, 6.6, 48]}, "c": {"300 K": [0.048, 0.49, 5.3, 68], "600 K": [0.051, 0.51, 5.5, 65], "900 K": [0.055, 0.55, 5.8, 62]}}, "undoped_seebeck_coefficient_microvolt_per_K": {"900 K": -476}, "undoped_seebeck_coefficient_with_scattering_by_density_of_states_microvolt_per_K": {"900 K": -933}, "undoped_seebeck_coefficient_by_axis_microvolt_per_K": {"a": {"900 K": -491}, "c": {"900 K": -439}}, "undoped_conductivity_over_relaxation_time_1e18_per_ohm_m_s": {"900 K": 0.00018}, "undoped_conductivity_over_relaxation_time_by_axis_1e18_per_ohm_m_s": {"a": {"900 K": 0.00019}, "c": {"900 K": 0.00015}}, "undoped_carriers_of_each_sign_per_cm3": {"900 K": 2000000000000000.0}, "fermi_level_above_the_conduction_band_bottom_eV": {"300 K": [-0.05, 0.02, 0.18, 0.48], "600 K": [-0.15, -0.03, 0.16, 0.48], "900 K": [-0.29, -0.1, 0.12, 0.46]}, "conductivity_mass_in_electron_masses": {"300 K": [0.4, 0.4, 0.43, 0.51], "600 K": [0.41, 0.41, 0.43, 0.52], "900 K": [0.43, 0.43, 0.45, 0.54]}, "seebeck_mass_in_electron_masses": {"300 K": [0.41, 0.41, 0.46, 1.1], "600 K": [0.45, 0.46, 0.58, 1.1], "900 K": [0.57, 0.58, 0.7, 1.1]}, "highest_power_factor_over_relaxation_time_1e10_W_per_m_K2_s": {"300 K": 7.3, "600 K": 24, "900 K": 46}, "doping_at_that_power_factor_per_cm3": {"300 K": 4e+20, "600 K": 6e+20, "900 K": 8e+20}, "seebeck_coefficient_at_that_power_factor_microvolt_per_K": {"300 K": -53, "600 K": -84, "900 K": -103}, "with_a_coefficient_of_at_least_100_microvolt_per_K": {"highest_power_factor_over_relaxation_time_1e10_W_per_m_K2_s": {"300 K": 2.7, "600 K": 22}, "doping_at_that_power_factor_per_cm3": {"300 K": 2e+19, "600 K": 4e+20}, "seebeck_coefficient_at_that_power_factor_microvolt_per_K": {"300 K": -130, "600 K": -101}}, "gap_of_these_bands_eV": 1.72}, "structure": {"cell": {"a": 5.702, "c": 10.355}, "sites": [["Mg", "2a", 0, 0, 0], ["Cd", "2c", 0, 0.5, 0.25], ["Si", "2b", 0, 0, 0.5], ["Si", "2d", 0, 0.5, 0.75], ["P", "8g", 0.2056, 0.253, 0.6231]], "relaxed_in": "r²SCAN", "starting_structure": "a calculated one from the Open Quantum Materials Database"}, "ground_state": {"method": "r²SCAN", "program": "dft", "energy_above_hull_meV_per_atom": 0, "magnetic_order": "none"}, "notes_on_the_results": {"notes": ["The bands have a gap of 1.72 eV, against a gap of 1.72 eV without spin–orbit coupling.", "Within 0.3 eV of their bottom, the conduction bands have minima at Γ (one valley) and at a point near k = (0.19, 0, 1) (4 valleys, 0.25 eV higher). Here k is in the reciprocal axes of the conventional cell. Valleys with a barrier of under 15 meV between them count as one.", "The undoped values hang on the gap, and the coefficient above all on the assumption that electrons and holes have the same relaxation time. At 900 K they hold only for a perfect crystal, since a real one's defects can outnumber so few carriers. At 900 K the coefficient can be tens of μV/K off, since the sums count no state over 18 kT from the Fermi level. At 300 and 600 K the gap is too wide for the sums to give them.", "The highest power factor is sought among the dopings of 10¹⁷ to 10²¹ per cm³ that give the coefficient the carriers' own sign, and leave the Fermi level within 0.5 eV of the gap. At 300 and 600 K its coefficient is under 100 μV/K in size, so the carriers' own conduction of heat would leave a poor thermoelectric."], "on_the_method": {"known_error": "In our only tests with gaps over 1 eV in r²SCAN, on three oxides and TiCoSb, whose gaps reach 2.2 eV, it fell short of all 14 measured coefficients, typically by a third."}}, "run_times": {"this_property": ["r²SCAN+SOC single point with band energies, 3 runs (8 atoms, 4×4×4 k-mesh): from 11 s (bands at 39 k-points) to 30 s (bands at 137 k-points) on 16 vCPUs (AMD EPYC), summing to 64 s.", "BoltzTraP2, band interpolation and Boltzmann transport (8 atoms, 16 bands, 316 irreducible k-points): 6 s on 4 vCPUs (AMD EPYC).", "BoltzTraP2, band interpolation and search for valleys (8 atoms, 16 bands, 316 irreducible k-points): 4 s on 4 vCPUs (AMD EPYC).", "Together these used 18 vCPU-minutes."]}}